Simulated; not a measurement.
{"formula": "Li8TaNb7O24", "space_group": "R3", "property": "point defect", "of": {"defect": "F on O's site", "site": ["O", "9b", 0.0225, 0.6721, 0.2174]}, "method": {"name": "HSE06 supercell at one k-point, with the atoms relaxed from where r²SCAN left them after a search in PBEsol, and corrected for its size, with r²SCAN's changes of energy in a larger supercell of 160 atoms", "program": "VASP 6.6.1, with our DFT code for the band gap and the permittivities, and pydefect 0.10.1 for the correction", "known_error": "Twenty donors' levels were 0.13 eV from measured ones on average, but the eight deeper than 0.1 eV were 0.3 off and the worst 1.2; those tests had no larger supercell and no relaxation in the hybrid."}, "notes": ["But for a few atoms, the crystal's cell is nearly 4 copies of a smaller one. The smaller cell's bands and phonon branches are folded into this one's zone, so a gap may be direct, or a state or mode lie at Γ, only by that folding.", "Only the nearest neighbours are listed, so longer bonds may be left out. An element's sites are numbered in the order in which the structure lists them.", "In such a compound of Nb and Ta, HSE06's gap may be too wide as well as too narrow, and the levels' depths err with it.", "The remaining notes are on the crystal's structure and ground state.", "In a wide-gap oxide of Ti, V, Nb, Ta, Mo or W, the gap in r²SCAN is typically 0 to 15% below the measured edge of absorption, by our tests."], "caution": "Some of these results are doubtful; see the notes after them.", "values": {"host_band_gap_eV": 5.13, "stable_charges": [1, 0], "further_charges_may_be_stable": true, "transition_levels": [{"charges": "+1/0", "above_valence_band_eV": 4.28, "below_conduction_band_eV": 0.85}], "capture_of_a_carrier": {"charge_before": 0, "captures": "hole", "zero_phonon_line_eV": 4.28, "relaxation_energy_eV": 0.57, "mean_phonon_energy_meV": 86, "huang_rhys_factor": 6.7, "classical_barrier_to_nonradiative_capture_eV": 5.95, "emission_peak_if_radiative_eV": 3.7, "emission_width_at_300_K_eV": 0.54}}, "structure": {"cell": {"a": 10.274, "c": 13.874}, "sites": [["Li", "3a", 0, 0, 0], ["Li", "3a", 0, 0, 0.4978], ["Li", "9b", 0.0001, 0.4999, 0.4984], ["Li", "9b", 0.1666, 0.8326, 0.3323], ["Ta", "3a", 0, 0, 0.7836], ["Nb", "3a", 0, 0, 0.2802], ["Nb", "9b", 0.0021, 0.5017, 0.281], ["Nb", "9b", 0.1666, 0.8334, 0.1135], ["O", "9b", 0.0222, 0.1717, 0.2171], ["O", "9b", 0.022, 0.3508, 0.7168], ["O", "9b", 0.0225, 0.6721, 0.2174], ["O", "9b", 0.0237, 0.8515, 0.7173], ["O", "9b", 0.1494, 0.4777, 0.217], ["O", "9b", 0.1497, 0.6719, 0.7173], ["O", "9b", 0.1616, 0.0185, 0.8834], ["O", "9b", 0.1615, 0.1445, 0.3839]], "relaxed_in": "r²SCAN", "starting_structure": "an ordered model of a disordered alloy, made by putting other elements into a structure from the Materials Project or the Crystallography Open Database and relaxing it with the learned potential PET-OMat"}, "ground_state": {"method": "r²SCAN", "program": "our DFT code", "energy_above_hull_meV_per_atom": 0, "magnetic_order": "none"}, "notes_on_the_results": {"notes": ["Charges from +1 to −1 were calculated, in a supercell of 80 atoms whose images lie 10.3 Å apart. There, at one mean-value k-point, away from Γ, VASP relaxed 35 defect structures with PBEsol, and then, with r²SCAN, the best at each charge that the defect held. A relaxation stops, often at its first step in the second functional, once it is predicted to gain under 4 meV more in the first or 8 meV in the second, and that gain is counted. One that runs out of steps may have up to 50 meV left. The size correction (after Kumagai and Oba) uses a static permittivity of 25 to 40 by axis. Each of three sites of O had its own search through the charges. The numbers here are for the site O3, on which the defect costs least in r²SCAN, to within 0.05 eV, at a charge of 0. Of the eight sites that O has, only three were calculated.", "VASP then relaxed the perfect cell and three of the defect's structures in HSE06, on the same lattice. The perfect cell's atoms moved by up to 0.03 Å, which gained 0.15 eV, and the defect's structures were given the same moves beforehand. The valence-band top is the perfect cell's highest level, moved by r²SCAN's step from its k-point to the true top. The gap of 5.13 eV is HSE06's by our DFT code on r²SCAN's structure, plus the 0.09 eV by which relaxing widened it at the cell's k-point. These values leave out spin–orbit coupling, which narrows the ground state's gap by 0.05 eV.", "With r²SCAN, VASP also relaxed the states that are stable or nearly so in a larger supercell, of 160 atoms whose images lie 12.7 Å apart, and corrected them likewise. That changed their energies by +0.03 eV at +1 and +0.01 eV at 0. HSE06 wasn't run in that cell, and its energies at those charges are given the same changes.", "As the Fermi level rises through the gap, the defect's charge goes from +1 to 0. (+1/0) lies 4.28 eV above the valence-band top and 0.85 eV below the conduction-band bottom. No negative state was found to be stable in the gap (but no starting structure put a second electron into the first one's distortion).", "Counting from the valence-band top, the study from r²SCAN's energies, in HSE06's gap of 5.04 eV on r²SCAN's structure, has (+1/0) at 4.24 eV. That study's energy at a charge of 0 isn't plain r²SCAN's, whose self-interaction tends to spread a carrier. The trapped electron's energy is taken from its orbital, as calculated in the same structure without that carrier.", "At a charge of +1, it has 2 Li at 2.05 to 2.33 Å and 2 Nb at 2.14 to 2.27 Å, where O had 2 Nb at 1.86 to 2.13 Å and 2 Li at 2.07 to 2.25 Å. At a charge of 0, with one unpaired electron and 51% of the atoms' spin on one Nb, it has 2 Li at 2.02 to 2.35 Å and 2 Nb at 2.16 to 2.24 Å, where O had 2 Nb at 1.86 to 2.13 Å and 2 Li at 2.07 to 2.25 Å.", "The defect's own relaxation in HSE06 gained 0.01 eV at +1 and 0.04 eV at 0. With self-interaction taken out, the study in r²SCAN traps an electron 0.80 eV from the conduction-band bottom, at a charge of 0. Methods can differ by half an eV or more on such a carrier, even on one structure.", "At a charge of 0 the defect can capture a hole from the valence-band top, which frees 4.28 eV. The atoms then move, by 1.6 amu^½ Å in mass-weighted distance, and give 0.57 eV to phonons, so the emission peaks at 3.70 eV. Of that relaxation, 0.19 eV is the correction for the cell's size, mostly for the ions' polarisation beyond it. The motion and its forces are only those within the cell. By the forces that set off that motion, the phonons' mean energy is 86 meV, and so the Huang–Rhys factor is 6.7. That makes the band 0.52 eV wide at half its height in the cold, and 0.54 eV at 300 K. The two states' parabolas cross 6.0 eV up, which is the classical barrier to capture without light. Any error in HSE06's gap passes into these energies. Stiff modes rule the phonons' mean energy, so the Huang–Rhys factor is a lower bound. In our one test, HSE06 put the emission of C in GaN 0.6 eV too low.", "At a charge of −1 the extra electrons spread widely from each of the search's usual starting structures that settled in PBEsol, whose conduction band lies too low. So four distorted starting structures were relaxed again at a k-point where that band lies 0.19 eV higher. None gave a settled structure with those electrons localised in the gap. A DX centre isn't ruled out.", "The levels on the other sites are only for information, and are from r²SCAN's energies in the first supercell, counted from HSE06's valence-band top. On O6 it costs 0.02 eV more in mid-gap, and has (+1/0) at 4.25 eV. On O7 it costs 0.03 eV more in mid-gap, and has (+1/0) at 4.28 eV."]}, "run_times": {"this_property": ["Our DFT code, HSE06 single point with band energies (40 atoms, 3×3×3 k-mesh, bands at 6 k-points): 4.4 min on 16 vCPUs (AMD EPYC).", "Our DFT code, r²SCAN single point with band energies (40 atoms, 54 k-points, bands at 4 k-points): 17 s on 16 vCPUs (AMD EPYC).", "Our DFT code, r²SCAN DFPT Γ-point phonons, permittivity and Born charges with their ground state (40 atoms, 3×3×3 k-mesh, further k-points of its own for the field's response): 2.0 min on 16 vCPUs (AMD EPYC).", "pydefect, finite-size charge corrections, 48 runs: 1 to 5 s each on 4 vCPUs (AMD EPYC), summing to 1.8 min.", "Its runs, timed or not, include those on the perfect crystal, and the semilocal search for the defect's structures."]}}